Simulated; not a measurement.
{"formula": "VCrIrSi", "space_group": "F-43m", "property": "Mössbauer parameters", "of": {"nucleus": "193Ir"}, "method": {"name": "r²SCAN", "program": "dft", "known_error": "In our tests its isomer shifts missed 7 measured ones by 0.12 mm/s on average, of a range of 2.5, but none was in an alloy."}, "notes": ["The parameters are for atoms at rest. They are calculated with harder PAW data than usual. Velocities are for the γ ray of 73 keV.", "The isomer shift is against Ir metal, from the density at the nucleus by a straight line that is fitted to the measured shifts of 7 sites. So few sites make the known error itself unsure, and five of them are complex ions, which we calculated in salts of our own choice.", "The values leave out spin–orbit coupling.", "The remaining notes are on the crystal's structure and ground state.", "r²SCAN puts the magnetic metals Cr, Fe and Co too low in energy beside many of their compounds, so one that has been made can seem unstable, most of all where that element is among its competing phases."], "values": {"sites": {"Ir": {"isomer_shift_mm_per_s": 0.62, "quadrupole_splitting_mm_per_s": 0}}}, "structure": {"cell": {"a": 5.84}, "sites": [["V", "4a", 0, 0, 0], ["Cr", "4c", 0.25, 0.25, 0.25], ["Ir", "4d", 0.75, 0.75, 0.75], ["Si", "4b", 0.5, 0.5, 0.5]], "relaxed_in": "r²SCAN", "starting_structure": "a calculated one from the Open Quantum Materials Database"}, "ground_state": {"method": "r²SCAN", "program": "dft", "energy_above_hull_meV_per_atom": 126, "magnetic_order": "none"}, "notes_on_the_results": {"notes": ["By Löwdin's projections, Ir's d orbitals hold 8.00 electrons. These counts move charge from anions to cations, so they compare only between sites with like neighbours, and to about 0.03 electron."]}, "run_times": {"this_property": ["r²SCAN single point with electric field gradients, 2 runs (4 atoms, 800 eV cutoff): 52 s (20×20×20 k-mesh) and 1.8 min (27×27×27 k-mesh) on 4 vCPUs (AMD EPYC).", "r²SCAN single point (4 atoms, 16×16×16 k-mesh): 13 s on 4 vCPUs (AMD EPYC).", "Together these used 12 vCPU-minutes."]}}